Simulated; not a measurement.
{"material": "amorphous GaTaO₄ on GaN", "family": "amorphous insulators on GaN and silicon carbide", "design": {"channel": "GaN", "host": "Ta", "guest": "Ga", "share": 0.5, "nitrogen": 0}, "what": "one periodic stack of amorphous GaTaO₄ and GaN(0001), with two interfaces", "formula": "Ga139Ta19H18N120O85", "method": "Quenched from the melt with the learned potential PET-MAD, and partly relaxed in r²SCAN with the channel's inner planes held. The barriers use this stack's line-up, HSE06 edges for the channel, and dielectric-dependent PBE0 edges for the vibrating glass. The channel is two mirrored halves, whose backs are capped with hydrogen and face each other across a gap.", "check_against_measurements": {"summary": "Barriers for holes were compared with 18 photoemission values from three groups, mostly of simple oxides on GaN. A change of insulator within one group's values was 0.63 eV off, against 1.03 eV for predicting no change, but among the metal oxides alone it was hardly better than predicting no change. Barriers for electrons failed the same check (1.6 eV off, no better than no change), and oxynitrides, the interface's own dipole and the other properties are unchecked.", "properties": {"barrier for holes": {"bar": "missed, with an error in a change of 0.63 eV, where 0.5 was allowed and predicting no change gives 1.03", "least_change_taken_as_resolved": "0.65 eV"}}, "failed": {"barrier for electrons": "an error in a change of 1.63 eV, against a bar of 0.50 and 1.60 for predicting no change"}}, "known_limit": "Against 12 measured cases on GaN and SiC, ten of this method's conduction edges were within about 0.8 eV, as often high as low. MgO's was about 3 eV too low, and that of an oxide of Al and Ti 1.5 eV too high. So a change in the barrier for electrons between insulators was no better than predicting none.", "caveats": ["By our own rule, a cell is partly crystallised if its cations' strongest Bragg peak is over half a perfect crystal's. Glassy ones have 0.15 to 0.4 of it, and some lie between.", "The hybrid's gaps of these glasses can miss those of real films by about 2 eV either way. Silica's is 9.9 eV against a measured 8.9 (Afanas'ev and Stesmans, 2000), and MgO's barriers on GaN are 2.3 eV for holes and 0.1 for electrons, against a measured 1.2 and 2.8 (Supardan and colleagues, 2019)."], "against_photoemission": "This very pair wasn't compared. In the check's Ga₂O₃ on GaN, the insulator's conduction edge over the channel's valence edge is 0.38 eV below one group's measured value, and the barrier for holes is within 0.1 eV of one group's measured value. In the check's Ta₂O₅ on GaN, the insulator's conduction edge over the channel's valence edge is 0.78 eV above one group's measured value, and the barrier for holes is 0.44 eV above one group's measured value. This design may miss by another amount.", "quench_ps": 13.8, "partly_crystallised": false, "strongest_bragg_peak_of_the_cations": 0.363, "barriers_ev": {"electrons": 1.693, "holes": 1.255}, "r2scan_gap_at_one_k_point_ev": 2.416, "largest_force_left_ev_angstrom": 0.056, "structure_from_learned_potential": {"lattice_angstrom": [[9.567, 5.524, 0.0], [-9.567, 5.524, 0.0], [0.0, 0.0, 48.701]], "sites_fractional": [["Ga", 0.0024, 0.5014, 0.5739], ["Ga", 0.1699, 0.8325, 0.575], ["Ga", 0.9985, 0.9947, 0.5769], ["Ga", 0.1696, 0.3337, 0.5761], ["Ga", 0.3366, 0.6681, 0.5769], ["Ga", 0.3313, 0.1616, 0.5759], ["Ga", 0.5031, 0.5016, 0.5754], ["Ga", 0.6683, 0.8318, 0.5771], ["Ga", 0.5047, 0.0015, 0.5742], ["Ga", 0.6678, 0.3317, 0.5756], ["Ga", 0.8345, 0.6656, 0.5744], ["Ga", 0.8349, 0.1677, 0.5767], ["N", 0.1712, 0.6671, 0.5628], ["N", 0.3342, 0.9976, 0.5621], ["N", 0.165, 0.1636, 0.564], ["N", 0.3355, 0.5005, 0.5632], ["N", 0.5026, 0.8333, 0.5629], ["N", 0.4991, 0.3313, 0.5633], ["N", 0.67, 0.6674, 0.5621], ["N", 0.8344, 0.0001, 0.5642], ["N", 0.6727, 0.1703, 0.5621], ["N", 0.8332, 0.4982, 0.5626], ["N", 0.0018, 0.8311, 0.5623], ["N", 0.0025, 0.3328, 0.5625], ["Ga", 0.168, 0.6671, 0.5226], ["Ga", 0.3334, 0.9997, 0.5224], ["Ga", 0.1662, 0.1661, 0.5233], ["Ga", 0.3335, 0.5002, 0.523], ["Ga", 0.5004, 0.833, 0.523], ["Ga", 0.4999, 0.3331, 0.523], ["Ga", 0.6671, 0.6672, 0.5225], ["Ga", 0.8332, 1.0, 0.5235], ["Ga", 0.6681, 0.1676, 0.5224], ["Ga", 0.8329, 0.4995, 0.5224], ["Ga", 0.0003, 0.8332, 0.5225], ["Ga", 0.0, 0.3326, 0.5227], ["N", 0.0, 0.5, 0.5096], ["N", 0.1667, 0.8333, 0.5096], ["N", 0.0, 0.0, 0.5096], ["N", 0.1667, 0.3333, 0.5096], ["N", 0.3333, 0.6667, 0.5096], ["N", 0.3333, 0.1667, 0.5096], ["N", 0.5, 0.5, 0.5096], ["N", 0.6667, 0.8333, 0.5096], ["N", 0.5, 0.0, 0.5096], ["N", 0.6667, 0.3333, 0.5096], ["N", 0.8333, 0.6667, 0.5096], ["N", 0.8333, 0.1667, 0.5096], ["Ga", 0.0, 0.5, 0.4695], ["Ga", 0.1667, 0.8333, 0.4695], ["Ga", 0.0, 0.0, 0.4695], ["Ga", 0.1667, 0.3333, 0.4695], ["Ga", 0.3333, 0.6667, 0.4695], ["Ga", 0.3333, 0.1667, 0.4695], ["Ga", 0.5, 0.5, 0.4695], ["Ga", 0.6667, 0.8333, 0.4695], ["Ga", 0.5, 0.0, 0.4695], ["Ga", 0.6667, 0.3333, 0.4695], ["Ga", 0.8333, 0.6667, 0.4695], ["Ga", 0.8333, 0.1667, 0.4695], ["N", 0.1667, 0.6667, 0.4563], ["N", 0.3333, 1.0, 0.4563], ["N", 0.1667, 0.1667, 0.4563], ["N", 0.3333, 0.5, 0.4563], ["N", 0.5, 0.8333, 0.4563], ["N", 0.5, 0.3333, 0.4563], ["N", 0.6667, 0.6667, 0.4563], ["N", 0.8333, 1.0, 0.4563], ["N", 0.6667, 0.1667, 0.4563], ["N", 0.8333, 0.5, 0.4563], ["N", 0.0, 0.8333, 0.4563], ["N", 1.0, 0.3333, 0.4563], ["Ga", 0.1667, 0.6667, 0.4161], ["Ga", 0.3333, 1.0, 0.4161], ["Ga", 0.1667, 0.1667, 0.4161], ["Ga", 0.3333, 0.5, 0.4161], ["Ga", 0.5, 0.8333, 0.4161], ["Ga", 0.5, 0.3333, 0.4161], ["Ga", 0.6667, 0.6667, 0.4161], ["Ga", 0.8333, 1.0, 0.4161], ["Ga", 0.6667, 0.1667, 0.4161], ["Ga", 0.8333, 0.5, 0.4161], ["Ga", 0.0, 0.8333, 0.4161], ["Ga", 1.0, 0.3333, 0.4161], ["N", 0.0, 0.5, 0.403], ["N", 0.1667, 0.8333, 0.403], ["N", 0.0, 0.0, 0.403], ["N", 0.1667, 0.3333, 0.403], ["N", 0.3333, 0.6667, 0.403], ["N", 0.3333, 0.1667, 0.403], ["N", 0.5, 0.5, 0.403], ["N", 0.6667, 0.8333, 0.403], ["N", 0.5, 0.0, 0.403], ["N", 0.6667, 0.3333, 0.403], ["N", 0.8333, 0.6667, 0.403], ["N", 0.8333, 0.1667, 0.403], ["Ga", 0.0, 0.5, 0.3628], ["Ga", 0.1667, 0.8333, 0.3628], ["Ga", 0.0, 0.0, 0.3628], ["Ga", 0.1667, 0.3333, 0.3628], ["Ga", 0.3333, 0.6667, 0.3628], ["Ga", 0.3333, 0.1667, 0.3628], ["Ga", 0.5, 0.5, 0.3628], ["Ga", 0.6667, 0.8333, 0.3628], ["Ga", 0.5, 0.0, 0.3628], ["Ga", 0.6667, 0.3333, 0.3628], ["Ga", 0.8333, 0.6667, 0.3628], ["Ga", 0.8333, 0.1667, 0.3628], ["N", 0.1667, 0.6667, 0.3497], ["N", 0.3333, 1.0, 0.3497], ["N", 0.1667, 0.1667, 0.3497], ["N", 0.3333, 0.5, 0.3497], ["N", 0.5, 0.8333, 0.3497], ["N", 0.5, 0.3333, 0.3497], ["N", 0.6667, 0.6667, 0.3497], ["N", 0.8333, 1.0, 0.3497], ["N", 0.6667, 0.1667, 0.3497], ["N", 0.8333, 0.5, 0.3497], ["N", 0.0, 0.8333, 0.3497], ["N", 1.0, 0.3333, 0.3497], ["H", 0.3333, 1.0, 0.3287], ["H", 0.1667, 0.1667, 0.3287], ["H", 0.3333, 0.5, 0.3287], ["H", 0.5, 0.8333, 0.3287], ["H", 0.6667, 0.6667, 0.3287], ["H", 0.6667, 0.1667, 0.3287], ["H", 0.8333, 0.5, 0.3287], ["H", 0.0, 0.8333, 0.3287], ["H", 1.0, 0.3333, 0.3287], ["Ga", 0.0046, 0.4954, 0.9995], ["Ga", 0.1653, 0.8299, 0.9998], ["Ga", 0.9964, 0.9977, 0.0027], ["Ga", 0.1642, 0.3273, 0.0002], ["Ga", 0.3323, 0.6674, 0.0008], ["Ga", 0.326, 0.157, 0.0021], ["Ga", 0.4987, 0.4967, 0.0012], ["Ga", 0.6621, 0.8251, 0.9994], ["Ga", 0.503, 0.9983, 0.9997], ["Ga", 0.662, 0.3237, 0.9986], ["Ga", 0.834, 0.6602, 0.998], ["Ga", 0.8329, 0.1673, 0.001], ["N", 0.164, 0.6656, 0.0137], ["N", 0.3333, 0.9937, 0.0129], ["N", 0.1644, 0.1617, 0.0149], ["N", 0.3321, 0.4987, 0.0127], ["N", 0.5011, 0.8319, 0.0138], ["N", 0.496, 0.3271, 0.0129], ["N", 0.6693, 0.662, 0.0127], ["N", 0.8273, 0.9956, 0.0125], ["N", 0.6652, 0.1638, 0.014], ["N", 0.832, 0.4923, 0.0111], ["N", 0.9972, 0.8278, 0.0129], ["N", 0.0001, 0.3304, 0.0144], ["Ga", 0.1661, 0.6665, 0.0534], ["Ga", 0.3336, 0.9986, 0.0533], ["Ga", 0.1667, 0.1668, 0.0541], ["Ga", 0.3329, 0.4999, 0.0531], ["Ga", 0.5005, 0.8336, 0.0533], ["Ga", 0.5002, 0.3326, 0.0532], ["Ga", 0.6679, 0.6666, 0.053], ["Ga", 0.8318, 0.9995, 0.0532], ["Ga", 0.6664, 0.1665, 0.0534], ["Ga", 0.8332, 0.4987, 0.0522], ["Ga", 0.9995, 0.8316, 0.0531], ["Ga", 0.0002, 0.3334, 0.0536], ["N", 0.0, 0.5, 0.0665], ["N", 0.1667, 0.8333, 0.0665], ["N", 0.0, 0.0, 0.0665], ["N", 0.1667, 0.3333, 0.0665], ["N", 0.3333, 0.6667, 0.0665], ["N", 0.3333, 0.1667, 0.0665], ["N", 0.5, 0.5, 0.0665], ["N", 0.6667, 0.8333, 0.0665], ["N", 0.5, 0.0, 0.0665], ["N", 0.6667, 0.3333, 0.0665], ["N", 0.8333, 0.6667, 0.0665], ["N", 0.8333, 0.1667, 0.0665], ["Ga", 0.0, 0.5, 0.1067], ["Ga", 0.1667, 0.8333, 0.1067], ["Ga", 0.0, 0.0, 0.1067], ["Ga", 0.1667, 0.3333, 0.1067], ["Ga", 0.3333, 0.6667, 0.1067], ["Ga", 0.3333, 0.1667, 0.1067], ["Ga", 0.5, 0.5, 0.1067], ["Ga", 0.6667, 0.8333, 0.1067], ["Ga", 0.5, 0.0, 0.1067], ["Ga", 0.6667, 0.3333, 0.1067], ["Ga", 0.8333, 0.6667, 0.1067], ["Ga", 0.8333, 0.1667, 0.1067], ["N", 0.1667, 0.6667, 0.1198], ["N", 0.3333, 1.0, 0.1198], ["N", 0.1667, 0.1667, 0.1198], ["N", 0.3333, 0.5, 0.1198], ["N", 0.5, 0.8333, 0.1198], ["N", 0.5, 0.3333, 0.1198], ["N", 0.6667, 0.6667, 0.1198], ["N", 0.8333, 1.0, 0.1198], ["N", 0.6667, 0.1667, 0.1198], ["N", 0.8333, 0.5, 0.1198], ["N", 0.0, 0.8333, 0.1198], ["N", 1.0, 0.3333, 0.1198], ["Ga", 0.1667, 0.6667, 0.16], ["Ga", 0.3333, 1.0, 0.16], ["Ga", 0.1667, 0.1667, 0.16], ["Ga", 0.3333, 0.5, 0.16], ["Ga", 0.5, 0.8333, 0.16], ["Ga", 0.5, 0.3333, 0.16], ["Ga", 0.6667, 0.6667, 0.16], ["Ga", 0.8333, 1.0, 0.16], ["Ga", 0.6667, 0.1667, 0.16], ["Ga", 0.8333, 0.5, 0.16], ["Ga", 0.0, 0.8333, 0.16], ["Ga", 1.0, 0.3333, 0.16], ["N", 0.0, 0.5, 0.1731], ["N", 0.1667, 0.8333, 0.1731], ["N", 0.0, 0.0, 0.1731], ["N", 0.1667, 0.3333, 0.1731], ["N", 0.3333, 0.6667, 0.1731], ["N", 0.3333, 0.1667, 0.1731], ["N", 0.5, 0.5, 0.1731], ["N", 0.6667, 0.8333, 0.1731], ["N", 0.5, 0.0, 0.1731], ["N", 0.6667, 0.3333, 0.1731], ["N", 0.8333, 0.6667, 0.1731], ["N", 0.8333, 0.1667, 0.1731], ["Ga", 0.0, 0.5, 0.2133], ["Ga", 0.1667, 0.8333, 0.2133], ["Ga", 0.0, 0.0, 0.2133], ["Ga", 0.1667, 0.3333, 0.2133], ["Ga", 0.3333, 0.6667, 0.2133], ["Ga", 0.3333, 0.1667, 0.2133], ["Ga", 0.5, 0.5, 0.2133], ["Ga", 0.6667, 0.8333, 0.2133], ["Ga", 0.5, 0.0, 0.2133], ["Ga", 0.6667, 0.3333, 0.2133], ["Ga", 0.8333, 0.6667, 0.2133], ["Ga", 0.8333, 0.1667, 0.2133], ["N", 0.1667, 0.6667, 0.2265], ["N", 0.3333, 1.0, 0.2265], ["N", 0.1667, 0.1667, 0.2265], ["N", 0.3333, 0.5, 0.2265], ["N", 0.5, 0.8333, 0.2265], ["N", 0.5, 0.3333, 0.2265], ["N", 0.6667, 0.6667, 0.2265], ["N", 0.8333, 1.0, 0.2265], ["N", 0.6667, 0.1667, 0.2265], ["N", 0.8333, 0.5, 0.2265], ["N", 0.0, 0.8333, 0.2265], ["N", 1.0, 0.3333, 0.2265], ["H", 0.3333, 1.0, 0.2474], ["H", 0.1667, 0.1667, 0.2474], ["H", 0.3333, 0.5, 0.2474], ["H", 0.5, 0.8333, 0.2474], ["H", 0.6667, 0.6667, 0.2474], ["H", 0.6667, 0.1667, 0.2474], ["H", 0.8333, 0.5, 0.2474], ["H", 0.0, 0.8333, 0.2474], ["H", 1.0, 0.3333, 0.2474], ["O", 0.1486, 0.8165, 0.6133], ["Ta", 0.4885, 0.1611, 0.632], ["O", 0.4558, 0.8666, 0.8643], ["O", 0.7657, 0.8322, 0.8749], ["O", 0.3586, 0.0676, 0.8506], ["O", 0.243, 0.1843, 0.8129], ["O", 0.3256, 0.7909, 0.9159], ["O", 0.5594, 0.1005, 0.7217], ["O", 0.9827, 0.9408, 0.6136], ["O", 0.548, 0.7864, 0.6673], ["O", 0.287, 0.8264, 0.6966], ["O", 0.0182, 0.2639, 0.8622], ["O", 0.565, 0.3645, 0.7126], ["Ga", 0.4994, 0.0213, 0.8441], ["O", 0.0702, 0.9952, 0.858], ["Ta", 0.3801, 0.7093, 0.8859], ["O", 0.7578, 0.6357, 0.8372], ["Ta", 0.9328, 0.9722, 0.731], ["Ta", 0.3211, 0.9361, 0.783], ["O", 0.8249, 0.3767, 0.7085], ["O", 0.84, 0.6451, 0.9599], ["O", 0.6792, 0.6196, 0.9115], ["O", 0.0823, 0.7436, 0.8437], ["O", 0.5311, 0.0482, 0.6101], ["Ta", 0.0113, 0.353, 0.6292], ["Ta", 0.0865, 0.1856, 0.8328], ["Ga", 0.5845, 0.7653, 0.703], ["O", 0.0001, 0.9921, 0.9648], ["O", 0.6536, 0.8051, 0.614], ["O", 0.3867, 0.3892, 0.766], ["O", 0.7619, 0.8661, 0.7148], ["Ga", 0.0228, 0.3312, 0.9469], ["Ga", 0.2885, 0.2084, 0.7749], ["O", 0.2464, 0.5193, 0.7328], ["O", 0.271, 0.28, 0.8609], ["Ga", 0.4084, 0.2603, 0.8405], ["O", 0.657, 0.1856, 0.8398], ["O", 0.1479, 0.1084, 0.749], ["Ta", 0.2722, 0.6946, 0.7278], ["O", 0.0146, 0.3965, 0.6663], ["Ga", 0.2589, 0.2864, 0.8988], ["O", 0.0632, 0.283, 0.8046], ["Ta", 0.4997, 0.4439, 0.6809], ["O", 0.1617, 0.3751, 0.911], ["Ga", 0.8881, 0.127, 0.7922], ["O", 0.9179, 0.0334, 0.8216], ["O", 0.6134, 0.2766, 0.9615], ["Ta", 0.66, 0.6379, 0.8703], ["Ga", 0.3737, 0.4573, 0.7342], ["O", 0.1607, 0.8378, 0.9602], ["Ta", 0.9048, 0.5934, 0.8453], ["O", 0.8736, 0.6666, 0.8813], ["Ta", 0.6625, 0.2932, 0.729], ["O", 0.3837, 0.1071, 0.7671], ["O", 0.4735, 0.0555, 0.6625], ["Ta", 0.0021, 0.8061, 0.6322], ["O", 0.4462, 0.9452, 0.8085], ["O", 0.8794, 0.035, 0.7611], ["O", 0.5705, 0.41, 0.8651], ["O", 0.622, 0.7832, 0.9625], ["Ga", 0.1774, 0.9384, 0.8398], ["O", 0.2004, 0.5716, 0.8756], ["O", 0.068, 0.9099, 0.6654], ["O", 0.0064, 0.4979, 0.6119], ["Ta", 0.4991, 0.6779, 0.6354], ["Ga", 0.4979, 0.8387, 0.9426], ["O", 0.6525, 0.3397, 0.6151], ["Ga", 0.5762, 0.6308, 0.9397], ["O", 0.9866, 0.6621, 0.6678], ["O", 0.3066, 0.1384, 0.9632], ["O", 0.4704, 0.6822, 0.9188], ["O", 0.1704, 0.9136, 0.8022], ["O", 0.3315, 0.1358, 0.6134], ["Ga", 0.4203, 0.0175, 0.6972], ["O", 0.0215, 0.0982, 0.7031], ["O", 0.5265, 0.5817, 0.7123], ["Ta", 0.8696, 0.6177, 0.9227], ["O", 0.8528, 0.4658, 0.8151], ["Ga", 0.9641, 0.5011, 0.6869], ["O", 0.3185, 0.3326, 0.7039], ["O", 0.4051, 0.5109, 0.6593], ["O", 0.7473, 0.431, 0.9166], ["O", 0.6785, 0.5701, 0.6642], ["Ta", 0.1, 0.817, 0.6954], ["Ga", 0.6688, 0.5056, 0.6293], ["O", 0.3565, 0.6753, 0.6149], ["O", 0.4342, 0.3303, 0.9145], ["O", 0.9998, 0.8354, 0.7242], ["O", 0.0612, 0.5053, 0.9632], ["O", 0.4869, 0.3025, 0.6575], ["Ga", 0.9439, 0.8749, 0.8821], ["O", 0.6577, 0.9866, 0.9222], ["Ga", 0.5865, 0.3301, 0.8959], ["O", 0.3377, 0.7147, 0.9647], ["Ta", 0.6957, 0.2909, 0.8059], ["O", 0.528, 0.5263, 0.6131], ["O", 0.1407, 0.2901, 0.9642], ["O", 0.0337, 0.6083, 0.9185], ["Ta", 0.6847, 0.152, 0.9349], ["O", 0.5273, 0.2944, 0.8117], ["O", 0.2538, 0.773, 0.7605], ["O", 0.8951, 0.2887, 0.9159], ["Ta", 0.0282, 0.3958, 0.8861], ["O", 0.1676, 0.1102, 0.914], ["O", 0.8376, 0.6484, 0.6139], ["Ta", 0.1281, 0.9879, 0.9426], ["O", 0.7545, 0.1714, 0.7906], ["O", 0.0785, 0.6326, 0.7132], ["Ga", 0.465, 0.2992, 0.9501], ["O", 0.5033, 0.4765, 0.963], ["O", 0.1608, 0.3437, 0.6141], ["Ga", 0.2056, 0.1544, 0.7126], ["O", 0.4866, 0.6261, 0.8674], ["O", 0.8378, 0.2102, 0.9642], ["O", 0.2561, 0.025, 0.7028], ["O", 0.915, 0.4575, 0.8679], ["O", 0.8562, 0.1964, 0.6147], ["O", 0.4642, 0.792, 0.7247], ["O", 0.5384, 0.0077, 0.9623], ["Ga", 0.1834, 0.6872, 0.9434], ["O", 0.9892, 0.8451, 0.9176], ["O", 0.6868, 0.3371, 0.766], ["O", 0.5734, 0.1676, 0.9072]]}, "structure_after_r2scan": {"lattice_angstrom": [[9.567, 5.524, 0.0], [-9.567, 5.524, 0.0], [0.0, 0.0, 48.701]], "sites_fractional": [["Ga", 0.0023, 0.5026, 0.5739], ["Ga", 0.1677, 0.8327, 0.5756], ["Ga", 0.9973, 0.9956, 0.5769], ["Ga", 0.1684, 0.3351, 0.5764], ["Ga", 0.3369, 0.6686, 0.5773], ["Ga", 0.332, 0.1656, 0.5759], ["Ga", 0.5009, 0.5021, 0.5751], ["Ga", 0.6672, 0.8329, 0.5773], ["Ga", 0.5036, 0.0039, 0.5753], ["Ga", 0.6683, 0.3344, 0.5752], ["Ga", 0.8323, 0.6654, 0.5753], ["Ga", 0.8344, 0.1695, 0.577], ["N", 0.1715, 0.669, 0.563], ["N", 0.3328, 0.9993, 0.5629], ["N", 0.1642, 0.1648, 0.5642], ["N", 0.3337, 0.5009, 0.563], ["N", 0.5021, 0.8361, 0.5633], ["N", 0.4992, 0.3331, 0.5627], ["N", 0.6695, 0.6688, 0.5623], ["N", 0.8337, 0.0016, 0.5643], ["N", 0.6713, 0.1706, 0.5623], ["N", 0.8339, 0.5009, 0.5625], ["N", 0.9999, 0.8311, 0.5626], ["N", 0.0016, 0.334, 0.5623], ["Ga", 0.1683, 0.6675, 0.5229], ["Ga", 0.3333, 0.9998, 0.5229], ["Ga", 0.1661, 0.1664, 0.5234], ["Ga", 0.3331, 0.5002, 0.523], ["Ga", 0.5004, 0.8335, 0.5233], ["Ga", 0.4998, 0.3334, 0.5228], ["Ga", 0.6673, 0.6674, 0.5227], ["Ga", 0.8331, 0.0002, 0.5236], ["Ga", 0.6679, 0.1674, 0.5227], ["Ga", 0.8331, 0.5002, 0.5225], ["Ga", 0.9999, 0.833, 0.5227], ["Ga", 1.0, 0.3327, 0.5227], ["N", 0.0, 0.5, 0.5096], ["N", 0.1667, 0.8333, 0.5096], ["N", 0.0, 0.0, 0.5096], ["N", 0.1667, 0.3333, 0.5096], ["N", 0.3333, 0.6667, 0.5096], ["N", 0.3333, 0.1667, 0.5096], ["N", 0.5, 0.5, 0.5096], ["N", 0.6667, 0.8333, 0.5096], ["N", 0.5, 0.0, 0.5096], ["N", 0.6667, 0.3333, 0.5096], ["N", 0.8333, 0.6667, 0.5096], ["N", 0.8333, 0.1667, 0.5096], ["Ga", 0.0, 0.5, 0.4695], ["Ga", 0.1667, 0.8333, 0.4695], ["Ga", 0.0, 0.0, 0.4695], ["Ga", 0.1667, 0.3333, 0.4695], ["Ga", 0.3333, 0.6667, 0.4695], ["Ga", 0.3333, 0.1667, 0.4695], ["Ga", 0.5, 0.5, 0.4695], ["Ga", 0.6667, 0.8333, 0.4695], ["Ga", 0.5, 0.0, 0.4695], ["Ga", 0.6667, 0.3333, 0.4695], ["Ga", 0.8333, 0.6667, 0.4695], ["Ga", 0.8333, 0.1667, 0.4695], ["N", 0.1667, 0.6667, 0.4563], ["N", 0.3333, 1.0, 0.4563], ["N", 0.1667, 0.1667, 0.4563], ["N", 0.3333, 0.5, 0.4563], ["N", 0.5, 0.8333, 0.4563], ["N", 0.5, 0.3333, 0.4563], ["N", 0.6667, 0.6667, 0.4563], ["N", 0.8333, 1.0, 0.4563], ["N", 0.6667, 0.1667, 0.4563], ["N", 0.8333, 0.5, 0.4563], ["N", 0.0, 0.8333, 0.4563], ["N", 1.0, 0.3333, 0.4563], ["Ga", 0.1667, 0.6667, 0.4161], ["Ga", 0.3333, 1.0, 0.4161], ["Ga", 0.1667, 0.1667, 0.4161], ["Ga", 0.3333, 0.5, 0.4161], ["Ga", 0.5, 0.8333, 0.4161], ["Ga", 0.5, 0.3333, 0.4161], ["Ga", 0.6667, 0.6667, 0.4161], ["Ga", 0.8333, 1.0, 0.4161], ["Ga", 0.6667, 0.1667, 0.4161], ["Ga", 0.8333, 0.5, 0.4161], ["Ga", 0.0, 0.8333, 0.4161], ["Ga", 1.0, 0.3333, 0.4161], ["N", 0.0, 0.5, 0.403], ["N", 0.1667, 0.8333, 0.403], ["N", 0.0, 0.0, 0.403], ["N", 0.1667, 0.3333, 0.403], ["N", 0.3333, 0.6667, 0.403], ["N", 0.3333, 0.1667, 0.403], ["N", 0.5, 0.5, 0.403], ["N", 0.6667, 0.8333, 0.403], ["N", 0.5, 0.0, 0.403], ["N", 0.6667, 0.3333, 0.403], ["N", 0.8333, 0.6667, 0.403], ["N", 0.8333, 0.1667, 0.403], ["Ga", 0.0, 0.5, 0.3628], ["Ga", 0.1667, 0.8333, 0.3628], ["Ga", 0.0, 0.0, 0.3628], ["Ga", 0.1667, 0.3333, 0.3628], ["Ga", 0.3333, 0.6667, 0.3628], ["Ga", 0.3333, 0.1667, 0.3628], ["Ga", 0.5, 0.5, 0.3628], ["Ga", 0.6667, 0.8333, 0.3628], ["Ga", 0.5, 0.0, 0.3628], ["Ga", 0.6667, 0.3333, 0.3628], ["Ga", 0.8333, 0.6667, 0.3628], ["Ga", 0.8333, 0.1667, 0.3628], ["N", 0.1667, 0.6667, 0.3497], ["N", 0.3333, 1.0, 0.3497], ["N", 0.1667, 0.1667, 0.3497], ["N", 0.3333, 0.5, 0.3497], ["N", 0.5, 0.8333, 0.3497], ["N", 0.5, 0.3333, 0.3497], ["N", 0.6667, 0.6667, 0.3497], ["N", 0.8333, 1.0, 0.3497], ["N", 0.6667, 0.1667, 0.3497], ["N", 0.8333, 0.5, 0.3497], ["N", 0.0, 0.8333, 0.3497], ["N", 1.0, 0.3333, 0.3497], ["H", 0.3333, 1.0, 0.3287], ["H", 0.1667, 0.1667, 0.3287], ["H", 0.3333, 0.5, 0.3287], ["H", 0.5, 0.8333, 0.3287], ["H", 0.6667, 0.6667, 0.3287], ["H", 0.6667, 0.1667, 0.3287], ["H", 0.8333, 0.5, 0.3287], ["H", 0.0, 0.8333, 0.3287], ["H", 1.0, 0.3333, 0.3287], ["Ga", 0.005, 0.4991, 0.9995], ["Ga", 0.1656, 0.8338, 0.9997], ["Ga", 0.9967, 0.0006, 0.0029], ["Ga", 0.1643, 0.3303, 0.0001], ["Ga", 0.3323, 0.6714, 0.0006], ["Ga", 0.3275, 0.1612, 0.002], ["Ga", 0.4993, 0.501, 0.0011], ["Ga", 0.6621, 0.8291, 0.9995], ["Ga", 0.5036, 0.0022, 0.9998], ["Ga", 0.6631, 0.3277, 0.9986], ["Ga", 0.8345, 0.6641, 0.998], ["Ga", 0.8333, 0.1709, 0.0004], ["N", 0.1643, 0.6692, 0.0137], ["N", 0.3338, 0.9975, 0.0129], ["N", 0.1654, 0.1648, 0.0147], ["N", 0.3325, 0.5022, 0.0126], ["N", 0.5012, 0.8354, 0.0139], ["N", 0.4971, 0.3312, 0.0127], ["N", 0.6698, 0.6659, 0.0126], ["N", 0.8279, 0.9993, 0.0124], ["N", 0.6663, 0.1677, 0.0139], ["N", 0.8326, 0.496, 0.0111], ["N", 0.9978, 0.831, 0.013], ["N", 0.0003, 0.3335, 0.0142], ["Ga", 0.1661, 0.667, 0.0533], ["Ga", 0.3336, 0.999, 0.0532], ["Ga", 0.1668, 0.1672, 0.0541], ["Ga", 0.3328, 0.5004, 0.053], ["Ga", 0.5004, 0.834, 0.0533], ["Ga", 0.5002, 0.3331, 0.0532], ["Ga", 0.668, 0.6671, 0.0529], ["Ga", 0.8316, 0.0001, 0.0531], ["Ga", 0.6666, 0.167, 0.0533], ["Ga", 0.8334, 0.4992, 0.0522], ["Ga", 0.9996, 0.832, 0.0531], ["Ga", 0.0001, 0.3336, 0.0535], ["N", 0.0, 0.5, 0.0665], ["N", 0.1667, 0.8333, 0.0665], ["N", 0.0, 0.0, 0.0665], ["N", 0.1667, 0.3333, 0.0665], ["N", 0.3333, 0.6667, 0.0665], ["N", 0.3333, 0.1667, 0.0665], ["N", 0.5, 0.5, 0.0665], ["N", 0.6667, 0.8333, 0.0665], ["N", 0.5, 0.0, 0.0665], ["N", 0.6667, 0.3333, 0.0665], ["N", 0.8333, 0.6667, 0.0665], ["N", 0.8333, 0.1667, 0.0665], ["Ga", 0.0, 0.5, 0.1067], ["Ga", 0.1667, 0.8333, 0.1067], ["Ga", 0.0, 0.0, 0.1067], ["Ga", 0.1667, 0.3333, 0.1067], ["Ga", 0.3333, 0.6667, 0.1067], ["Ga", 0.3333, 0.1667, 0.1067], ["Ga", 0.5, 0.5, 0.1067], ["Ga", 0.6667, 0.8333, 0.1067], ["Ga", 0.5, 0.0, 0.1067], ["Ga", 0.6667, 0.3333, 0.1067], ["Ga", 0.8333, 0.6667, 0.1067], ["Ga", 0.8333, 0.1667, 0.1067], ["N", 0.1667, 0.6667, 0.1198], ["N", 0.3333, 1.0, 0.1198], ["N", 0.1667, 0.1667, 0.1198], ["N", 0.3333, 0.5, 0.1198], ["N", 0.5, 0.8333, 0.1198], ["N", 0.5, 0.3333, 0.1198], ["N", 0.6667, 0.6667, 0.1198], ["N", 0.8333, 1.0, 0.1198], ["N", 0.6667, 0.1667, 0.1198], ["N", 0.8333, 0.5, 0.1198], ["N", 0.0, 0.8333, 0.1198], ["N", 1.0, 0.3333, 0.1198], ["Ga", 0.1667, 0.6667, 0.16], ["Ga", 0.3333, 1.0, 0.16], ["Ga", 0.1667, 0.1667, 0.16], ["Ga", 0.3333, 0.5, 0.16], ["Ga", 0.5, 0.8333, 0.16], ["Ga", 0.5, 0.3333, 0.16], ["Ga", 0.6667, 0.6667, 0.16], ["Ga", 0.8333, 1.0, 0.16], ["Ga", 0.6667, 0.1667, 0.16], ["Ga", 0.8333, 0.5, 0.16], ["Ga", 0.0, 0.8333, 0.16], ["Ga", 1.0, 0.3333, 0.16], ["N", 0.0, 0.5, 0.1731], ["N", 0.1667, 0.8333, 0.1731], ["N", 0.0, 0.0, 0.1731], ["N", 0.1667, 0.3333, 0.1731], ["N", 0.3333, 0.6667, 0.1731], ["N", 0.3333, 0.1667, 0.1731], ["N", 0.5, 0.5, 0.1731], ["N", 0.6667, 0.8333, 0.1731], ["N", 0.5, 0.0, 0.1731], ["N", 0.6667, 0.3333, 0.1731], ["N", 0.8333, 0.6667, 0.1731], ["N", 0.8333, 0.1667, 0.1731], ["Ga", 0.0, 0.5, 0.2133], ["Ga", 0.1667, 0.8333, 0.2133], ["Ga", 0.0, 0.0, 0.2133], ["Ga", 0.1667, 0.3333, 0.2133], ["Ga", 0.3333, 0.6667, 0.2133], ["Ga", 0.3333, 0.1667, 0.2133], ["Ga", 0.5, 0.5, 0.2133], ["Ga", 0.6667, 0.8333, 0.2133], ["Ga", 0.5, 0.0, 0.2133], ["Ga", 0.6667, 0.3333, 0.2133], ["Ga", 0.8333, 0.6667, 0.2133], ["Ga", 0.8333, 0.1667, 0.2133], ["N", 0.1667, 0.6667, 0.2265], ["N", 0.3333, 1.0, 0.2265], ["N", 0.1667, 0.1667, 0.2265], ["N", 0.3333, 0.5, 0.2265], ["N", 0.5, 0.8333, 0.2265], ["N", 0.5, 0.3333, 0.2265], ["N", 0.6667, 0.6667, 0.2265], ["N", 0.8333, 1.0, 0.2265], ["N", 0.6667, 0.1667, 0.2265], ["N", 0.8333, 0.5, 0.2265], ["N", 0.0, 0.8333, 0.2265], ["N", 1.0, 0.3333, 0.2265], ["H", 0.3333, 1.0, 0.2474], ["H", 0.1667, 0.1667, 0.2474], ["H", 0.3333, 0.5, 0.2474], ["H", 0.5, 0.8333, 0.2474], ["H", 0.6667, 0.6667, 0.2474], ["H", 0.6667, 0.1667, 0.2474], ["H", 0.8333, 0.5, 0.2474], ["H", 0.0, 0.8333, 0.2474], ["H", 1.0, 0.3333, 0.2474], ["O", 0.1416, 0.8173, 0.6139], ["Ta", 0.4923, 0.1782, 0.632], ["O", 0.4506, 0.889, 0.8646], ["O", 0.7689, 0.8552, 0.8766], ["O", 0.3573, 0.0937, 0.8519], ["O", 0.2414, 0.2108, 0.8145], ["O", 0.324, 0.8064, 0.9165], ["O", 0.5496, 0.1199, 0.7225], ["O", 0.9775, 0.9421, 0.6136], ["O", 0.5318, 0.7937, 0.667], ["O", 0.2766, 0.8429, 0.6972], ["O", 0.0177, 0.2929, 0.8631], ["O", 0.5641, 0.3889, 0.7121], ["Ga", 0.4979, 0.0476, 0.8453], ["O", 0.0699, 0.0178, 0.8588], ["Ta", 0.3815, 0.7306, 0.886], ["O", 0.7579, 0.6614, 0.8376], ["Ta", 0.9213, 0.9888, 0.7327], ["Ta", 0.3199, 0.9635, 0.7834], ["O", 0.8188, 0.3884, 0.7094], ["O", 0.8426, 0.6534, 0.9599], ["O", 0.6829, 0.64, 0.912], ["O", 0.0829, 0.768, 0.843], ["O", 0.5235, 0.0557, 0.6113], ["Ta", 0.0083, 0.357, 0.6299], ["Ta", 0.0818, 0.2089, 0.8346], ["Ga", 0.5776, 0.7874, 0.7025], ["O", 0.0009, 0.9976, 0.965], ["O", 0.6528, 0.8105, 0.6142], ["O", 0.3802, 0.4095, 0.7658], ["O", 0.7527, 0.8902, 0.7151], ["Ga", 0.0252, 0.34, 0.9464], ["Ga", 0.283, 0.2306, 0.7765], ["O", 0.2409, 0.5393, 0.7324], ["O", 0.2662, 0.3023, 0.8625], ["Ga", 0.4051, 0.2856, 0.8414], ["O", 0.6549, 0.214, 0.8411], ["O", 0.1376, 0.1284, 0.7513], ["Ta", 0.2664, 0.7155, 0.7286], ["O", 0.0073, 0.4085, 0.6666], ["Ga", 0.2534, 0.3029, 0.9004], ["O", 0.0581, 0.3, 0.8052], ["Ta", 0.4922, 0.4655, 0.681], ["O", 0.1544, 0.3911, 0.9126], ["Ga", 0.8797, 0.1422, 0.7944], ["O", 0.9108, 0.0556, 0.8246], ["O", 0.6174, 0.2875, 0.9611], ["Ta", 0.6614, 0.6618, 0.8709], ["Ga", 0.3671, 0.4771, 0.7341], ["O", 0.1593, 0.8453, 0.9601], ["Ta", 0.9048, 0.6183, 0.8448], ["O", 0.8746, 0.6858, 0.8812], ["Ta", 0.6554, 0.3124, 0.7295], ["O", 0.3794, 0.1327, 0.7668], ["O", 0.4538, 0.08, 0.6642], ["Ta", 0.9958, 0.8088, 0.633], ["O", 0.4462, 0.9782, 0.8092], ["O", 0.8654, 0.0398, 0.7643], ["O", 0.5673, 0.4325, 0.8653], ["O", 0.6213, 0.7931, 0.9625], ["Ga", 0.1778, 0.9637, 0.8401], ["O", 0.2028, 0.5903, 0.8762], ["O", 0.0654, 0.9204, 0.6654], ["O", 0.0062, 0.5004, 0.6117], ["Ta", 0.5034, 0.6805, 0.6364], ["Ga", 0.4962, 0.8493, 0.9429], ["O", 0.6567, 0.348, 0.6135], ["Ga", 0.5728, 0.6412, 0.9396], ["O", 0.9705, 0.6706, 0.669], ["O", 0.3108, 0.147, 0.9628], ["O", 0.4672, 0.6931, 0.9186], ["O", 0.1699, 0.9436, 0.8024], ["O", 0.3379, 0.1602, 0.614], ["Ga", 0.406, 0.0347, 0.6991], ["O", 0.0126, 0.1179, 0.7053], ["O", 0.5196, 0.6017, 0.7114], ["Ta", 0.8711, 0.6318, 0.9225], ["O", 0.8475, 0.4896, 0.8147], ["Ga", 0.9592, 0.5128, 0.6877], ["O", 0.3145, 0.347, 0.7042], ["O", 0.379, 0.5042, 0.659], ["O", 0.7449, 0.4487, 0.9152], ["O", 0.649, 0.6193, 0.6604], ["Ta", 0.087, 0.8304, 0.6969], ["Ga", 0.6577, 0.5073, 0.6307], ["O", 0.3599, 0.6727, 0.6147], ["O", 0.431, 0.3409, 0.9146], ["O", 0.9826, 0.8498, 0.7248], ["O", 0.0596, 0.5124, 0.9629], ["O", 0.5355, 0.3517, 0.6562], ["Ga", 0.9467, 0.8961, 0.8832], ["O", 0.6515, 0.997, 0.9213], ["Ga", 0.5839, 0.3444, 0.895], ["O", 0.336, 0.7222, 0.9647], ["Ta", 0.6909, 0.3139, 0.8064], ["O", 0.5205, 0.5253, 0.6123], ["O", 0.1418, 0.2968, 0.964], ["O", 0.0316, 0.6115, 0.9176], ["Ta", 0.6854, 0.1644, 0.9343], ["O", 0.5221, 0.3169, 0.8121], ["O", 0.2527, 0.7996, 0.7609], ["O", 0.8872, 0.3016, 0.9158], ["Ta", 0.0241, 0.4226, 0.8874], ["O", 0.1601, 0.1245, 0.9147], ["O", 0.8309, 0.6485, 0.6151], ["Ta", 0.1321, 0.0012, 0.9429], ["O", 0.7504, 0.1932, 0.7918], ["O", 0.0697, 0.6489, 0.7139], ["Ga", 0.4685, 0.3098, 0.9497], ["O", 0.5048, 0.4857, 0.9628], ["O", 0.1549, 0.3445, 0.6142], ["Ga", 0.1954, 0.1718, 0.7151], ["O", 0.491, 0.6542, 0.8665], ["O", 0.8392, 0.2146, 0.9635], ["O", 0.2403, 0.0373, 0.7056], ["O", 0.9155, 0.4809, 0.8671], ["O", 0.8532, 0.2025, 0.6148], ["O", 0.4578, 0.8131, 0.7245], ["O", 0.5379, 0.0171, 0.9623], ["Ga", 0.1816, 0.6946, 0.9434], ["O", 0.9953, 0.8569, 0.9175], ["O", 0.6818, 0.3589, 0.7663], ["O", 0.5743, 0.1839, 0.9069]]}, "definitions": "The barrier for holes is the channel's valence edge less the insulator's, and that for electrons is the insulator's conduction edge less the channel's. By our own rule, the glass's valence edge passes over one filled level for every 20 anions, which in oxides usually puts it 0.2 to 0.7 eV under the highest, and with nitrogen can put it further. Its conduction edge passes over up to as many empty levels that are spread over fewer than ten atoms.", "run_times": ["r²SCAN and HSE06 on the channel's crystal (4 atoms): 11 s on 16 vCPUs (Intel Xeon).", "melt, quench and vibrations of the glass with PET-MAD, 6 runs (108 atoms): 844 to 2,031 s each on 4 vCPUs (AMD EPYC, Intel Xeon).", "r²SCAN relaxation of the glass in the DFT code, 6 runs (108 atoms): 240 to 804 s each on 16 vCPUs (Intel Xeon).", "levels of the glass in the DFT code, once with HSE06 and twice with dielectric-dependent PBE0, 6 runs (108 atoms): 446 to 953 s each on 16 vCPUs (Intel Xeon).", "melt and quench of the insulator on the channel with PET-MAD, 10 runs (291 atoms): 740 to 1,385 s each on 16 vCPUs (AMD EPYC, Intel Xeon).", "r²SCAN relaxation of the stack in the DFT code, 10 runs (381 atoms): 376 to 1,028 s each on 16 vCPUs (AMD EPYC, Intel Xeon)."]}